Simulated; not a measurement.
{"series": "Capture at the (-1/-2) level of F_i in crystalline InGaZnO₄, with Ga and Zn ordered in rows, alone and with a neighbouring defect", "what_changes": "the neighbour", "about": "These values are gathered from the members' own records, and the series may have further members that aren't given here. A pair of members is compared in the methods that have both. The methods disagree on it if two put it in opposite orders, each by more than any stated margin, and it's otherwise too close to tell if one is within that margin. Signs are counted likewise. A percentage is null where the mean size is within the margin. Agreement between methods doesn't show that they're right.", "quantities": [{"quantity": "the level above the valence band, in eV", "methods_and_checks": ["DFT, in supercells of 120 to 224 sites, with the screened hybrid HSE06, r²SCAN with 1/ε∞ of exact exchange (DD-r²SCAN), the middle-range hybrid HISS and plain r²SCAN. Each has its own band edges and its own curves, along the line between the two charges' minima. A small v is a vacancy. HSE06's levels passed their lab check, missing 55 measured ones, mostly in Si, Ge and GaN, by 0.13 eV on average (10% of the gap), while HISS's and r²SCAN's failed it. HSE06's differences within a host missed by 0.14 eV, nearly their own mean size, its only three in oxides were about 0.4 eV too shallow, and no gate oxide or silicon nitride was checked."], "members": [{"member": "Li_Zn–F_i", "note": "Its own record has further notes.", "HSE06": 1.53, "DD-r²SCAN": 2.15, "HISS": 2.02, "r²SCAN": 0.75}, {"member": "N_O–F_i", "note": "It lies on site 3 of O's 4 kinds (2 Ga and 2 Zn at a mean 2.03 Å in the crystal). Its own record has further notes.", "HSE06": 2.51, "DD-r²SCAN": 3.22, "HISS": 3.15, "r²SCAN": 1.66}, {"member": "F_i–F_i", "note": "-1 is never the stable charge. Its own record has further notes.", "HSE06": 1.84, "DD-r²SCAN": 2.48, "HISS": 2.38, "r²SCAN": 1.04}], "agreement": {"margin": 0.03, "all methods": {"on_each_member's_sign": {"agree": 3, "disagree": 0}, "on_each_pair's_order": {"agree": 3, "disagree": 0}}, "DD-r²SCAN against HSE06": {"on_each_member's_sign": {"agree": 3, "disagree": 0}, "on_each_pair's_order": {"agree": 3, "disagree": 0}, "mean_difference": 0.657, "mean_absolute_difference_as_percent_of_the_mean_size": 33.5, "mean_absolute_difference_in_changes_between_members_as_percent_of_their_mean_size": 9.2}, "HISS against HSE06": {"on_each_member's_sign": {"agree": 3, "disagree": 0}, "on_each_pair's_order": {"agree": 3, "disagree": 0}, "mean_difference": 0.557, "mean_absolute_difference_as_percent_of_the_mean_size": 28.4, "mean_absolute_difference_in_changes_between_members_as_percent_of_their_mean_size": 15.3}, "r²SCAN against HSE06": {"on_each_member's_sign": {"agree": 3, "disagree": 0}, "on_each_pair's_order": {"agree": 3, "disagree": 0}, "mean_difference": -0.81, "mean_absolute_difference_as_percent_of_the_mean_size": 41.3, "mean_absolute_difference_in_changes_between_members_as_percent_of_their_mean_size": 7.1}}}, {"quantity": "the mean of the two charges' relaxation energies, in eV", "methods_and_checks": ["DFT, in supercells of 120 to 224 sites, with the screened hybrid HSE06, r²SCAN with 1/ε∞ of exact exchange (DD-r²SCAN), the middle-range hybrid HISS and plain r²SCAN. Each has its own band edges and its own curves, along the line between the two charges' minima. A small v is a vacancy. These missed their lab check: 20 in HSE06, mostly in GaN, were too large by 0.17 eV on average (53% of their mean), as an offset and not a factor, though changes within a host were good to 28%."], "members": [{"member": "Li_Zn–F_i", "note": "Its own record has further notes. r²SCAN's rests on an extended curve.", "HSE06": 1.31, "DD-r²SCAN": 1.43, "HISS": 1.51, "r²SCAN": 0.82}, {"member": "N_O–F_i", "note": "It lies on site 3 of O's 4 kinds (2 Ga and 2 Zn at a mean 2.03 Å in the crystal). Its own record has further notes.", "HSE06": 1.12, "DD-r²SCAN": 1.23, "HISS": 1.31, "r²SCAN": 0.91}, {"member": "F_i–F_i", "note": "-1 is never the stable charge. Its own record has further notes.", "HSE06": 1.15, "DD-r²SCAN": 1.3, "HISS": 1.41, "r²SCAN": 0.78}], "agreement": {"margin": 0.03, "all methods": {"on_each_member's_sign": {"agree": 3, "disagree": 0}, "on_each_pair's_order": {"disagree": 2}}, "DD-r²SCAN against HSE06": {"on_each_member's_sign": {"agree": 3, "disagree": 0}, "on_each_pair's_order": {"agree": 2, "disagree": 0}, "mean_difference": 0.127, "mean_absolute_difference_as_percent_of_the_mean_size": 10.6, "mean_absolute_difference_in_changes_between_members_as_percent_of_their_mean_size": 21.1}, "HISS against HSE06": {"on_each_member's_sign": {"agree": 3, "disagree": 0}, "on_each_pair's_order": {"agree": 2, "disagree": 0}, "mean_difference": 0.217, "mean_absolute_difference_as_percent_of_the_mean_size": 18.2, "mean_absolute_difference_in_changes_between_members_as_percent_of_their_mean_size": 36.8}, "r²SCAN against HSE06": {"on_each_member's_sign": {"agree": 3, "disagree": 0}, "mean_difference": -0.357, "mean_absolute_difference_as_percent_of_the_mean_size": 29.9, "mean_absolute_difference_in_changes_between_members_as_percent_of_their_mean_size": 147.4}}}, {"quantity": "the classical barrier to capturing an electron, in eV, where the level is in the gap and the curves give one under 2.5", "methods_and_checks": ["DFT, in supercells of 120 to 224 sites, with the screened hybrid HSE06, r²SCAN with 1/ε∞ of exact exchange (DD-r²SCAN), the middle-range hybrid HISS and plain r²SCAN. Each has its own band edges and its own curves, along the line between the two charges' minima. A small v is a vacancy. These missed their lab check: half of 16 in HSE06 were 0.12 to 2.3 eV where the measured activation energy is under 0.09, so a high one doesn't show that the real capture is slow."], "members": [{"member": "Li_Zn–F_i", "note": "Its own record has further notes.", "HSE06": 0.0, "DD-r²SCAN": 0.02, "HISS": 0.02, "r²SCAN": 0.0}, {"member": "N_O–F_i", "note": "It lies on site 3 of O's 4 kinds (2 Ga and 2 Zn at a mean 2.03 Å in the crystal). Its own record has further notes.", "DD-r²SCAN": 0.04, "HISS": 0.04}, {"member": "F_i–F_i", "note": "-1 is never the stable charge. Its own record has further notes.", "HSE06": 0.0, "DD-r²SCAN": 0.01, "HISS": 0.01, "r²SCAN": 0.01}]}, {"quantity": "the classical barrier to capturing a hole, in eV, where the level is in the gap and the curves give one under 2.5", "methods_and_checks": ["DFT, in supercells of 120 to 224 sites, with the screened hybrid HSE06, r²SCAN with 1/ε∞ of exact exchange (DD-r²SCAN), the middle-range hybrid HISS and plain r²SCAN. Each has its own band edges and its own curves, along the line between the two charges' minima. A small v is a vacancy. These missed their lab check: half of 16 in HSE06 were 0.12 to 2.3 eV where the measured activation energy is under 0.09, so a high one doesn't show that the real capture is slow."], "members": [{"member": "Li_Zn–F_i", "note": "Its own record has further notes. HSE06's, HISS's and r²SCAN's rest on an extended curve.", "r²SCAN": 0.02}, {"member": "N_O–F_i", "note": "It lies on site 3 of O's 4 kinds (2 Ga and 2 Zn at a mean 2.03 Å in the crystal). Its own record has further notes."}, {"member": "F_i–F_i", "note": "-1 is never the stable charge. Its own record has further notes. HISS's and r²SCAN's rest on an extended curve.", "r²SCAN": 0.08}]}]}